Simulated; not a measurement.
{"formula": "YPO4", "space_group": "Cmcm", "property": "effective masses", "method": {"name": "r²SCAN without spin–orbit coupling or phonons, as the bare bands' conductivity masses, averaged over each edge's carriers at 300 K", "program": "The DFT code and BoltzTraP2 26.3.1", "known_error": "In our tests against HSE06 with spin–orbit coupling, r²SCAN's mean masses were 8% off for the electrons of 12 semiconductors and 13% off for the holes of nine, which were mostly too light."}, "notes": ["A carrier's mass is the harmonic mean over directions.", "The distance to the next band is the least at one k-point, among the states within 0.1 eV of the edge.", "Coordinates of k are in the reciprocal axes of the conventional cell.", "The remaining notes are on the crystal's structure and ground state.", "The gap in r²SCAN is typically 20 to 30% too narrow, by our tests."], "values": {"electron_mass_mₑ": 2.4, "electron_masses_by_direction_mₑ": {"along c": 1.4, "along a": 2.0, "along b": 13}, "electron_density_of_states_mass_mₑ": 11, "effective_density_of_conduction_states_at_300_K_per_cm3": 8.7e+20, "conduction_bottom_at": "near k = (0.45, 0.24, 0.43)", "distance_to_the_next_conduction_band_eV": 0.0, "hole_mass_mₑ": 2.8, "hole_masses_by_direction_mₑ": {"along a": 1.4, "along b": 4.0, "along c": 8.2}, "hole_density_of_states_mass_mₑ": 4.1, "effective_density_of_valence_states_at_300_K_per_cm3": 2.1e+20, "valence_top_at": "zone-boundary point k = (1, 0, 0)", "distance_to_the_next_valence_band_eV": 0.0}, "structure": {"cell": {"a": 6.907, "b": 6.091, "c": 6.901}, "sites": [["Y", "4c", 0, 0.1373, 0.25], ["P", "4c", 0, 0.6433, 0.25], ["O", "8f", 0, 0.2011, 0.5741], ["O", "8g", 0.178, 0.4928, 0.25]], "relaxed_in": "r²SCAN", "starting_structure": "a calculated one from the Open Quantum Materials Database"}, "ground_state": {"method": "r²SCAN", "program": "dft", "energy_above_hull_meV_per_atom": 25, "magnetic_order": "none"}, "notes_on_the_results": {"notes": ["The remaining notes are on the crystal's structure and ground state.", "The crystal lies 25 meV per atom above another structure of this formula, a measured one (COD 1530427) in space group I4_1/amd."]}, "run_times": {"this_property": ["r²SCAN single point with band energies, 3 runs (12 atoms, 72 k-points): from 7 s (bands at 1 k-point) to 11 s (bands at 69 k-points) on 4 vCPUs (AMD EPYC), summing to 26 s.", "r²SCAN single point with band energies, 4 runs (12 atoms, 72 k-points): from 6 s (bands at 257 k-points) to 9 s (bands at 320 k-points) on 16 vCPUs (AMD EPYC), summing to 32 s.", "BoltzTraP2, band interpolation and Boltzmann transport (12 atoms, 7 bands, 678 irreducible k-points): 39 s on 4 vCPUs (Intel Xeon).", "Together these used 13 vCPU-minutes."]}}